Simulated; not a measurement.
{"formula": "SrNi2Si", "space_group": "Pmmn", "property": "surface energy and work function", "of": {"face": "(0 1 1)", "termination": "Sr, with Ni at 0.14 Å beneath it as cut"}, "method": {"name": "r²SCAN on a slab", "program": "dft", "known_error": "In our r²SCAN tests, work functions were 0.2 eV too low on average and up to 0.7 (37 faces of 16 crystals), and five elements' mean surface energies within 21% of measurement; compounds' are untested."}, "notes": ["The slab has no spin, so any moment that Ni would take up at the face is left out.", "The surface stress is rough: in our test on one face of a metal, it went from 0.8 to 1.9 N/m with the mesh and the thickness.", "The cut breaks 23.3 Sr–Ni (2.99 to 3.27 Å), 11.6 Sr–Si (3.36 Å), 5.8 Ni–Ni (2.45 Å) and 5.8 Ni–Si (2.32 Å) bonds per nm², besides 5.8 Sr–Si (3.63 Å) contacts, for the two new faces together.", "The slab is bare and stoichiometric. A learned potential (PET-OMat) chose its cut and starting positions, from which r²SCAN relaxed it. A reconstruction may have been missed, and no other thickness was tried."], "structure": {"origin_choice": 2, "cell": {"a": 3.994, "b": 6.483, "c": 5.671}, "sites": [["Sr", "2a", 0.25, 0.25, 0.1179], ["Ni", "4e", 0.25, 0.0645, 0.6009], ["Si", "2b", 0.25, 0.75, 0.4046]], "relaxed_in": "r²SCAN", "starting_structure": "a calculated one from the Open Quantum Materials Database", "slab": {"atoms": 24, "thickness_A": 12.8, "surface_cell": {"a": 3.99, "b": 8.61, "gamma": 90.0}}}, "values": {"surface_energy_J_per_m2": 1.32, "work_function_eV": 3.01, "tensile_surface_stress_averaged_over_directions_N_per_m": 1.4, "outer_atoms_move_out_from_slab_middle_A": {"Sr": -0.09}}, "ground_state": {"method": "r²SCAN", "program": "dft", "energy_above_hull_meV_per_atom": 0, "magnetic_order": "none"}, "run_times": {"this_property": ["The learned potential PET-OMat, first guess at the structure, which DFT may not use (8 atoms): 8 s on 4 vCPUs (AMD EPYC).", "The learned potential PET-OMat, screening and relaxations of candidate slabs, 3 runs (at most 112 atoms): from 48 s (1 face) to 2.3 min (13 faces) on 16 vCPUs (AMD EPYC), summing to 3.9 min.", "r²SCAN relaxation in a fixed cell, 3 runs (cell with vacuum): from 23 s (16 atoms, 70 k-points, 5 steps) to 39 s (24 atoms, 50 k-points, 4 steps) on 16 vCPUs (AMD EPYC), summing to 93 s.", "r²SCAN single point, 6 runs: from 15 s (8 atoms, 1,512 k-points) to 38 s (24 atoms, 98 k-points, cell with vacuum) on 16 vCPUs (AMD EPYC), summing to 2.5 min.", "Together these used 2.1 vCPU-hours.", "These runs were for 3 cuts of its faces together."]}}